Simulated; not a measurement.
{"formula": "KAl5S8", "space_group": "C2/m", "property": "orbital make-up of the electronic states", "method": {"name": "r²SCAN, with Löwdin's projections of the states", "program": "our DFT code", "known_error": "In our tests on 61 crystals, our DFT code and VASP agreed within 0.05 eV on a centre and 1 point on a share nine times in ten, but another choice of orbitals often changes a share by 10 to 60% of itself, and typically moves a centre by 0.1 eV, or by 0.3 for an early metal's d and 0.7 for a metal's p."}, "notes": ["Our DFT code projects the states on free atoms' orbitals, made orthogonal by Löwdin's method, and our own script averages over energy, so counts and shares are approximate.", "A shell's centre is the mean energy of the middle 80% of its filled states, over all its element's atoms, and its marks are the means around their 10% and 90% points. Its count includes its share of the bonds, so a formally empty shell has one too.", "Energies are from the valence-band top, and states are counted down to −17 eV. A shell may have gaps between its marks, so its centre is a mean and needn't be a level. Weight in a distant band can pull a mark far out, and the centre too.", "The shares of the highest filled and the lowest empty state are means over any states that are degenerate with them. Those within 0.3 eV can differ, since a flatter band nearby can outweigh that state.", "The remaining notes are on the crystal's structure and ground state.", "The gap in r²SCAN is typically 20 to 30% too narrow, by our tests."], "caution": "Some of these results are doubtful; see the notes after them.", "structure": {"cell": {"a": 17.749, "b": 3.538, "c": 8.719, "beta": 105.35}, "sites": [["K", "2a", 0, 0, 0], ["Al", "2d", 0, 0.5, 0.5], ["Al", "4i", 0.1524, 0, 0.4495], ["Al", "4i", 0.2069, 0, 0.8423], ["S", "4i", 0.0805, 0, 0.6415], ["S", "4i", 0.2611, 0, 0.3464], ["S", "4i", 0.3327, 0, 0.0173], ["S", "4i", 0.4209, 0, 0.687]], "relaxed_in": "r²SCAN", "starting_structure": "a calculated one, made by putting other elements into a structure from the Materials Project or the Crystallography Open Database and relaxing it with the learned potential PET-OMat"}, "values": {"filled_shells": {"K 3p": {"electrons_per_atom": 6.0, "centre_eV": -13.07, "lower_mark_eV": -13.3, "upper_mark_eV": -12.8}, "Al 3p": {"electrons_per_atom": 1.7, "centre_eV": null, "lower_mark_eV": null, "upper_mark_eV": -1.5}, "S 3p": {"electrons_per_atom": 4.8, "centre_eV": -2.25, "lower_mark_eV": -5.2, "upper_mark_eV": -0.5}}, "shares_within_0.3_eV_of_the_valence_band_top_percent": {"S 3p": 94, "Al 3p": 4, "the rest": 2}, "shares_within_0.3_eV_of_the_conduction_band_bottom_percent": {"Al 3p": 20, "S 3p": 18, "the rest": 62}, "shares_of_the_highest_filled_state_percent": {"S 3p": 93, "Al 3p": 5, "the rest": 2}, "shares_of_the_lowest_empty_state_percent": {"Al 3p": 22, "S 3p": 14, "the rest": 64}}, "ground_state": {"method": "r²SCAN", "program": "our DFT code", "energy_above_hull_meV_per_atom": 43, "magnetic_order": "none"}, "notes_on_the_results": {"notes": ["Part of Al 3p lies far down, among the s bands, which pull its lower mark down to −13.0 eV, and can pull its centre too, which comes out at −6.49 eV, so neither is given as a value.", "The highest energy at which K 3p holds most of the states is −12.89 eV, with no empty range between that and the next filled states.", "The rest of the states lies in shells that aren't named, such as most elements' outer s, or in no orbital, as between the atoms. At the conduction-band bottom it is so large that the named shells are a poor description. Most metals' empty p shells aren't projected on, so their neighbours' counts and shares take in part of that weight."]}, "run_times": {"this_property": ["Our DFT code, r²SCAN single point with density of states (14 atoms, 147 k-points, 1,792-point k-mesh for the density of states): 88 s on 16 vCPUs (Intel Xeon)."]}}